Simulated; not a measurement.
{"material": "amorphous SiO₂/largely crystalline HfO₂ with an oxide layer of 75% Lu and 25% Sn", "family": "dipole layers between amorphous silica and largely crystalline hafnia", "design": {"dopant": "Sn", "codopant": "Lu", "share": 75}, "added_cations_1e14_per_cm2": {"Lu": 5.44, "Sn": 1.81}, "method": "Learned potentials made this structure. NEP89 quenched the two films, and PET-MAD relaxed them, and then, with every mass set to 25 u, melted the middle of the stack at 5000 K, held it at 3200 K for 4.5 ps, cooled it to 1400 K in 9 ps and then to 100 K, and relaxed it. r²SCAN at 500 eV (PAW, Γ point, dipole correction) then relaxed it for up to 12 steps, towards 0.12 eV/Å. Atoms tagged 0 stayed where the potentials put them, and those tagged 2 moved as one body. The undoped stacks' and crystalline oxides' values were calculated beforehand in the DFT code, with the same PAW files. A threshold shift is the vacuum step of a blank, which is the same stack with a layer of HfO₂, less this stack's.", "check_against_measurements": "This method missed its check: for six elements, differences between mean shifts were 0.32 V off, where 0.25 was allowed and predicting no change gives 0.44. That supports a large change's direction, and not its size. The other quantities are unchecked. No measured shift was compared for Lu. No measured shift was compared for Sn.", "limits": "There is no silicon channel, gate metal or fixed charge, and the layer was put at the interface by hand. The potentials have no explicit long-range electrostatics. PET-MAD's energies favour large dipoles more than r²SCAN's do, so it probably exaggerates differences between layers. The slab's free faces can set its gap. The melt's height is fixed by an assumed volume for each oxide, which the added thickness mostly repeats.", "note": "This is one small glass. Its step scatters from glass to glass by 0.6 to 1.2 V, depending on the layer, so only the mean of many is a prediction. A state's shares are as the DFT code divides it among the atoms, and another division would give other shares.", "zero_of_the_shifts": "The blank only adds HfO₂ to HfO₂, which should shift nothing, yet its vacuum step lies 0.26 ± 0.05 V from that of the stack with no layer, for an unknown cause. So the zero of these shifts is unsure by about that much, and those from the blank were mostly more negative than the measured ones.", "threshold_shift_of_all_cells_V": {"mean": -0.332, "standard_error": 0.072, "cells": 120, "mean_from_the_stack_with_no_layer": -0.061}, "r2SCAN": {"vacuum_step_hafnia_less_silica_eV": -1.576, "slab_gap_eV": 3.426, "highest_filled_state_shares": {"O": 0.95, "Si": 0.0, "Hf": 0.04, "Lu": 0.0, "Sn": 0.0}, "lowest_empty_state_shares": {"O": 0.58, "Si": 0.03, "Hf": 0.05, "Lu": 0.06, "Sn": 0.28}, "threshold_shift_V": -0.319, "largest_force_left_eV_per_angstrom": 0.093, "dopants": {"Lu": {"effective_coordination_number": 5.85, "oxygen_bond_angstrom": 2.227, "share_of_its_oxygens_on_Si": 0.73, "share_of_its_oxygens_on_Hf": 0.31}, "Sn": {"effective_coordination_number": 4.94, "oxygen_bond_angstrom": 2.051, "share_of_its_oxygens_on_Si": 0.45, "share_of_its_oxygens_on_Hf": 0.36}}, "Si_O_Si_bridges": 38, "oxygens_on_one_Si": 20, "O_O_bonds": 0}, "structure_from_the_learned_potentials": {"cell_angstrom": [10.5, 10.5, 29.0], "elements": "O O O O Si Si O Si Si Si Si O O Si O O O O Si O O O Si O O O Si Si O Si Si Si Si O O O O Si O O O Si O Si O O O O Si O O O O O O Si Si O Si O O O O O Si O O O O Si O O Hf O O O O O O O O O O O O O O Hf O Hf O Hf O O Hf O O O O O Hf Hf O Hf O O O O O Hf O Hf Hf Hf O Hf O Hf O Hf O O O O O O Hf Hf Hf O Hf O O O Hf Hf Hf O O O O Hf Hf O O Lu O Lu Lu O O Lu O O O O O Lu O Lu Sn O O O Sn", "tags": "111001101011111101001001001001000101011101111011100000110100111010100101112111121122211222112212121121212222222112221212121211122212112121121112111111111111111111111", "positions_angstrom": [[1.879, 0.969, 9.877], [3.089, 7.004, 12.426], [10.219, 2.404, 10.957], [1.158, 9.436, 7.267], [10.282, 9.322, 8.073], [2.903, 5.583, 17.22], [1.557, 4.178, 13.795], [3.871, 9.848, 6.581], [9.17, 3.534, 11.589], [7.702, 5.45, 6.532], [3.47, 0.369, 9.485], [3.551, 7.234, 9.964], [1.114, 6.375, 10.544], [1.563, 8.386, 15.06], [5.443, 8.432, 13.169], [9.852, 4.909, 11.969], [6.388, 6.367, 6.333], [8.384, 0.774, 18.195], [8.786, 3.986, 8.925], [4.925, 8.612, 6.411], [10.324, 4.454, 9.236], [4.45, 1.598, 8.902], [5.206, 7.167, 7.094], [3.757, 3.146, 13.064], [5.641, 7.363, 8.659], [8.546, 9.056, 5.493], [5.941, 6.872, 12.872], [4.771, 2.083, 7.389], [7.656, 3.997, 5.798], [1.218, 4.881, 9.917], [1.164, 9.407, 5.655], [3.706, 4.853, 7.989], [9.131, 0.048, 5.896], [4.772, 5.001, 9.245], [3.899, 6.18, 7.053], [8.105, 3.659, 10.347], [9.299, 10.493, 7.525], [7.58, 2.188, 13.982], [4.626, 2.458, 15.538], [5.205, 5.787, 13.846], [9.624, 7.906, 7.612], [0.076, 9.046, 11.208], [1.702, 8.728, 11.289], [4.602, 2.055, 13.922], [3.953, 10.261, 10.887], [0.422, 7.996, 5.247], [0.062, 0.074, 11.891], [5.804, 6.513, 11.273], [5.008, 6.504, 9.865], [3.931, 3.467, 7.157], [6.352, 2.299, 7.257], [4.395, 0.877, 6.346], [0.125, 0.099, 5.189], [2.744, 9.601, 5.396], [4.167, 0.487, 14.138], [0.891, 1.323, 11.126], [9.46, 7.758, 5.977], [9.602, 8.121, 11.981], [7.792, 2.586, 6.603], [8.871, 6.288, 5.756], [8.175, 0.662, 13.907], [6.083, 2.121, 13.311], [1.543, 9.759, 14.124], [8.246, 1.367, 5.614], [2.198, 3.325, 12.577], [8.867, 2.793, 7.814], [8.46, 2.994, 12.918], [2.251, 5.004, 8.688], [7.91, 5.144, 8.138], [2.366, 7.249, 11.026], [3.472, 9.816, 8.169], [10.319, 9.378, 9.659], [1.805, 2.557, 18.572], [5.826, 7.903, 18.236], [1.483, 9.511, 23.808], [6.227, 9.572, 15.95], [3.182, 7.994, 14.922], [0.345, 3.625, 17.659], [8.388, 7.82, 18.248], [6.725, 6.013, 23.811], [0.442, 9.29, 19.464], [0.444, 2.556, 20.023], [1.797, 7.76, 21.991], [9.54, 9.516, 23.758], [9.537, 6.02, 23.765], [7.42, 2.849, 15.438], [3.044, 4.284, 18.21], [5.578, 0.763, 23.379], [4.327, 4.27, 21.798], [8.169, 6.016, 22.289], [5.759, 9.71, 19.924], [4.373, 7.637, 19.687], [4.327, 0.763, 21.793], [7.053, 4.265, 21.995], [7.164, 6.08, 18.339], [7.052, 0.764, 21.995], [5.723, 5.968, 19.778], [4.283, 6.023, 23.756], [0.359, 6.024, 19.37], [1.66, 5.409, 16.22], [5.581, 4.264, 23.383], [4.568, 0.831, 19.68], [7.051, 7.765, 21.997], [4.539, 4.308, 19.698], [1.8, 0.763, 21.991], [9.58, 0.764, 21.805], [9.539, 2.514, 23.76], [6.726, 9.515, 23.811], [1.798, 4.267, 21.985], [2.915, 9.512, 22.275], [4.284, 9.516, 23.748], [9.808, 0.72, 19.645], [1.981, 9.74, 18.107], [0.335, 0.762, 23.386], [9.579, 4.267, 21.806], [5.577, 7.764, 23.383], [3.19, 2.542, 20.158], [0.335, 4.263, 23.386], [3.287, 5.99, 20.25], [0.333, 7.762, 23.389], [0.763, 0.85, 18.123], [1.482, 6.009, 23.809], [8.45, 9.575, 20.149], [1.482, 2.516, 23.802], [6.711, 6.324, 16.401], [5.736, 2.535, 19.904], [7.202, 2.57, 18.478], [2.918, 6.014, 22.278], [8.167, 9.515, 22.287], [4.285, 2.515, 23.747], [9.82, 4.333, 19.594], [6.726, 2.514, 23.807], [5.856, 4.126, 17.902], [3.172, 9.47, 19.894], [8.169, 2.514, 22.285], [9.786, 7.64, 19.716], [2.916, 2.516, 22.273], [0.1, 1.97, 15.003], [8.427, 2.492, 20.104], [9.58, 7.761, 21.805], [8.423, 5.991, 20.167], [0.274, 3.92, 15.594], [7.157, 9.549, 18.511], [4.327, 7.763, 21.795], [1.754, 1.777, 12.435], [6.012, 4.515, 15.654], [3.772, 9.458, 17.02], [9.569, 6.444, 13.38], [2.892, 5.91, 14.236], [9.397, 5.028, 15.03], [3.275, 7.029, 17.916], [7.388, 9.139, 14.199], [7.474, 7.039, 13.417], [3.262, 1.128, 18.016], [0.938, 7.111, 14.284], [9.402, 9.039, 14.763], [1.163, 8.746, 16.584], [4.904, 7.697, 16.284], [4.103, 5.528, 16.1], [3.514, 9.365, 12.777], [4.734, 0.517, 16.301], [5.894, 0.9, 17.936], [1.99, 4.004, 11.108], [8.33, 4.317, 18.206], [10.236, 0.227, 14.227]]}, "structure_after_r2SCAN": {"cell_angstrom": [10.5, 10.5, 29.0], "elements": "O O O O Si Si O Si Si Si Si O O Si O O O O Si O O O Si O O O Si Si O Si Si Si Si O O O O Si O O O Si O Si O O O O Si O O O O O O Si Si O Si O O O O O Si O O O O Si O O Hf O O O O O O O O O O O O O O Hf O Hf O Hf O O Hf O O O O O Hf Hf O Hf O O O O O Hf O Hf Hf Hf O Hf O Hf O Hf O O O O O O Hf Hf Hf O Hf O O O Hf Hf Hf O O O O Hf Hf O O Lu O Lu Lu O O Lu O O O O O Lu O Lu Sn O O O Sn", "tags": "111001101011111101001001001001000101011101111011100000110100111010100101112111121122211222112212121121212222222112221212121211122212112121121112111111111111111111111", "positions_angstrom": [[1.933, 0.891, 9.842], [3.246, 6.947, 12.288], [10.253, 2.275, 10.836], [1.158, 9.436, 7.267], [10.282, 9.322, 8.073], [3.186, 5.57, 17.022], [1.824, 4.078, 13.681], [3.871, 9.848, 6.581], [9.286, 3.422, 11.528], [7.702, 5.45, 6.532], [3.519, 0.341, 9.473], [3.543, 7.203, 9.852], [1.134, 6.322, 10.573], [1.735, 8.272, 14.92], [5.621, 8.237, 13.224], [10.082, 4.755, 11.844], [6.388, 6.367, 6.333], [8.784, 0.686, 17.837], [8.786, 3.986, 8.925], [4.925, 8.612, 6.411], [10.332, 4.439, 9.19], [4.45, 1.598, 8.902], [5.206, 7.167, 7.094], [3.962, 2.982, 12.743], [5.641, 7.363, 8.659], [8.546, 9.056, 5.493], [6.116, 6.72, 12.755], [4.771, 2.083, 7.389], [7.656, 3.997, 5.798], [1.217, 4.837, 9.905], [1.164, 9.407, 5.655], [3.706, 4.853, 7.989], [9.131, 0.048, 5.896], [4.786, 4.969, 9.23], [3.899, 6.18, 7.053], [8.15, 3.625, 10.365], [9.299, 10.493, 7.525], [7.811, 2.064, 13.928], [4.794, 2.436, 15.289], [5.371, 5.561, 13.608], [9.624, 7.906, 7.612], [0.114, 9.014, 11.2], [1.729, 8.664, 11.268], [4.821, 1.997, 13.693], [4.034, 10.215, 10.856], [0.422, 7.996, 5.247], [0.155, 0.024, 11.891], [5.892, 6.509, 11.157], [5.009, 6.476, 9.82], [3.931, 3.467, 7.157], [6.352, 2.299, 7.257], [4.395, 0.877, 6.346], [0.125, 0.099, 5.189], [2.744, 9.601, 5.396], [4.451, 0.417, 13.925], [0.956, 1.248, 11.079], [9.46, 7.758, 5.977], [9.586, 8.17, 12.021], [7.792, 2.586, 6.603], [8.871, 6.288, 5.756], [8.418, 0.57, 13.734], [6.342, 2.123, 13.198], [1.762, 9.688, 14.033], [8.246, 1.367, 5.614], [2.377, 3.226, 12.425], [8.867, 2.793, 7.814], [8.684, 2.978, 12.944], [2.251, 5.004, 8.688], [7.91, 5.144, 8.138], [2.406, 7.208, 10.96], [3.472, 9.816, 8.169], [10.329, 9.352, 9.662], [2.199, 2.482, 18.314], [6.195, 7.845, 17.889], [1.91, 9.441, 23.47], [6.576, 9.53, 15.67], [3.349, 7.88, 14.749], [0.695, 3.546, 17.447], [8.776, 7.748, 17.895], [7.153, 5.942, 23.473], [0.842, 9.23, 19.221], [0.867, 2.484, 19.762], [2.225, 7.69, 21.653], [9.968, 9.445, 23.42], [9.964, 5.95, 23.428], [7.63, 2.615, 15.44], [3.381, 4.241, 17.956], [6.005, 0.693, 23.042], [4.755, 4.2, 21.46], [8.597, 5.946, 21.951], [6.176, 9.65, 19.585], [4.778, 7.57, 19.363], [4.755, 0.693, 21.455], [7.48, 4.195, 21.657], [7.551, 6.04, 17.98], [7.48, 0.694, 21.657], [6.136, 5.909, 19.435], [4.711, 5.953, 23.418], [0.756, 5.956, 19.041], [1.928, 5.386, 16.036], [6.009, 4.194, 23.045], [5.003, 0.782, 19.366], [7.479, 7.694, 21.66], [4.962, 4.236, 19.362], [2.228, 0.693, 21.653], [10.007, 0.694, 21.467], [9.967, 2.444, 23.422], [7.154, 9.444, 23.473], [2.225, 4.196, 21.648], [3.343, 9.442, 21.937], [4.712, 9.445, 23.41], [10.188, 0.656, 19.314], [2.364, 9.654, 17.858], [0.762, 0.692, 23.048], [10.006, 4.196, 21.468], [6.004, 7.694, 23.046], [3.623, 2.467, 19.84], [0.763, 4.193, 23.049], [3.717, 5.916, 19.927], [0.76, 7.691, 23.051], [1.164, 0.778, 17.838], [1.909, 5.939, 23.471], [8.845, 9.502, 19.803], [1.91, 2.446, 23.464], [7.016, 6.251, 16.054], [6.176, 2.465, 19.546], [7.612, 2.502, 18.05], [3.345, 5.944, 21.94], [8.595, 9.444, 21.949], [4.712, 2.445, 23.409], [10.198, 4.263, 19.269], [7.154, 2.444, 23.469], [6.197, 4.061, 17.584], [3.583, 9.407, 19.6], [8.597, 2.444, 21.948], [10.184, 7.574, 19.367], [3.344, 2.446, 21.935], [0.328, 1.917, 14.925], [8.845, 2.424, 19.714], [10.007, 7.691, 21.467], [8.825, 5.936, 19.828], [0.543, 3.874, 15.432], [7.548, 9.477, 18.153], [4.754, 7.692, 21.457], [1.805, 1.723, 12.382], [6.244, 4.425, 15.407], [4.092, 9.4, 16.693], [9.773, 6.295, 13.232], [3.123, 5.815, 14.072], [9.624, 4.95, 14.902], [3.581, 7.029, 17.668], [7.738, 8.986, 13.936], [7.668, 6.82, 13.219], [3.665, 1.067, 17.714], [1.108, 7.032, 14.092], [9.662, 9.003, 14.77], [1.411, 8.597, 16.463], [5.218, 7.669, 15.947], [4.384, 5.49, 15.897], [3.686, 9.238, 12.723], [5.057, 0.478, 16.045], [6.278, 0.828, 17.609], [2.07, 3.904, 10.989], [8.701, 4.277, 17.86], [10.476, 0.175, 14.172]]}, "run_times": ["melt and quench of 2 cells with the learned potential PET-MAD, 64 runs (165 atoms): 3,863 to 7,156 s each on 4 vCPUs (AMD EPYC).", "r²SCAN relaxation, 128 runs (165 atoms): 141 to 1,082 s each on 16 vCPUs (AMD EPYC, Intel Xeon).", "HSE06 single point, 4 runs (165 atoms): 471 to 678 s each on 16 vCPUs (AMD EPYC)."]}